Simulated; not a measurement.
{"formula": "Hf2NiRh5", "space_group": "Pbam", "property": "optical response and colour of a metal", "method": {"name": "r²SCAN", "program": "dft", "known_error": "In our tests on 21 metals, its reflectance near 633 nm missed the measured one by 4 percentage points in the median, but by 19 to 28 in copper, TiN and AuAl₂, and in an earlier test by 38 in VN."}, "notes": ["The spectrum is that of independent particles, without local fields or spin–orbit coupling. The free electrons' damping isn't calculated, but taken as 0.1 eV. The transitions between bands are smeared by 0.1 eV, and their lifetimes, which would smooth peaks and dips, are left out.", "A reflectance is a flat surface's at normal incidence, and the colour is that of its mirror reflection in daylight. They and ε are means over polarisations. The film is free-standing and has that mean ε, and the sunlight is AM1.5G. The sphere is far smaller than the wavelength, and a value for a range is a mean over photon energy. The dip is the lowest clear local minimum from 390 to 750 nm, and its place is only rough.", "The lowest plasmon is taken as the first energy at which ε₁ rises through zero with an ε₂ under 2, or under 5 if that zero is sharp. The strongest peak of energy loss can lie far higher. Over 8 eV ε₁ often grazes zero, so the plasmon can be many eV wide, and another zero could have counted. Its energy hasn't been tested against measurement."], "values": {"unscreened_plasma_energy_of_free_electrons_eV": 4.73, "least_unscreened_plasma_energy_over_polarisations_eV": 4.42, "polarisation_of_plasmon_and_onset": "along a", "lowest_plasmon_eV": 10.33, "interband_onset_eV": null, "reflectance_percent": {"450 nm": 57, "550 nm": 41, "633 nm": 51, "650 nm": 55}, "permittivity_at_633_nm": {"ε1": -2.2, "ε2": 14}, "dip_in_reflectance": {"wavelength_nm": 560, "reflectance_percent": 40}, "interband_ε2": {"0.5 eV": 45, "0.75 eV": 49, "1 eV": 48, "1.25 eV": 42, "1.5 eV": 31, "2 eV": 13, "3 eV": 24, "5 eV": 10}, "plasmonic_quality_−ε1/ε2_at_633_nm": 0.16, "colour_CIELAB": {"L*": 72, "a*": 8, "b*": -12, "C*": 14}, "sunlight_absorbed_by_an_opaque_piece_percent": 39, "daylight_through_a_10_nm_film_percent": 30, "width_of_hyperbolic_range_eV": 0.0, "absorption_of_a_small_sphere_in_water_um2_per_um3": {"400 to 700 nm": 11, "700 to 1350 nm": 4.2}, "mean_interband_ε2_from_800_to_2500_nm": 44}, "structure": {"cell": {"a": 5.479, "b": 10.944, "c": 3.911}, "sites": [["Hf", "4g", 0.2424, 0.3744, 0], ["Ni", "2b", 0, 0, 0.5], ["Rh", "2d", 0, 0.5, 0.5], ["Rh", "4g", 0.2369, 0.1219, 0], ["Rh", "4h", 0.0108, 0.7513, 0.5]], "relaxed_in": "r²SCAN", "starting_structure": "a guess, made by putting other elements into another crystal's structure, and relaxing or resizing it with learned potentials"}, "ground_state": {"method": "r²SCAN", "program": "dft", "energy_above_hull_meV_per_atom": 3, "magnetic_order": "none"}, "notes_on_the_results": {"notes": ["The free electrons' plasma energy is 4.73 eV (5.0 along a, 4.4 along b and 4.7 along c). The plasmon is given for light polarised along a, where the crystal conducts best. That polarisation's ε₁ first rises through zero at 2.00 eV, but with an ε₂ of 12 that is too damped to count as a plasmon. The lowest zero that is sharp, or has little loss, is the plasmon at 10.33 eV.", "Up to 8 eV, the mean ε₂ of the transitions between bands has a local peak of 29 at 2.8 eV. For light polarised along a, the ε₂ of the transitions between bands is already over 1 at 0.3 eV, the lowest energy that is looked at, so no onset is given. A clear window, in which it stays under 1 just above the plasmon, is looked for only where the plasmon lies under 5 eV.", "At 633 nm, depending on the polarisation, it reflects 49% along a, 49% along b and 55% along c, a contrast of 6 points.", "Between 0.5 and 5 eV, a small sphere of it in water absorbs with its most prominent peak at 2.01 eV, where its cross-section for each volume is 15 μm² per μm³ and ε is 0.35 + 12i for the polarisation that absorbs most. By 5 eV that cross-section has risen further, to 45. The sphere's plasmon needs ε₁ near −3.5 and a small ε₂.", "From 3.57 eV to 3.75 eV, ε₁ is negative for one polarisation and positive for another, and that is the widest of several such stretches. But to count as hyperbolic it has to be larger in size than ε₂ in both, and no such range is 0.05 eV wide. Within that stretch it comes nearest at 3.63 eV, where ε is 0.50 + 21i along a, −0.67 + 22i along b and 0.55 + 21i along c."]}, "run_times": {"this_property": ["r²SCAN single point with independent-particle optics (16 atoms, 252 k-points, 126-point k-mesh for the optics, 312 bands, k·p interpolation between the k-points): 5.5 min on 4 vCPUs (AMD EPYC)."]}}